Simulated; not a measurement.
{"formula": "Cu2CdSiS4", "space_group": "I-42m", "property": "spin–orbit splittings at the band edges", "method": {"name": "r²SCAN with spin–orbit coupling", "program": "dft", "known_error": "In our tests on 11 semiconductors with no atom heavier than tellurium, r²SCAN's split-off energies were typically 5% under the measured ones (in Carrier and Wei, arXiv:cond-mat/0403409), while its gaps are usually too narrow, and its spin splittings have had only one test against measurement (Sakano et al., arXiv:1205.3005)."}, "notes": ["The bands, and so the gap, were made self-consistent with spin–orbit coupling, with no atom moved.", "The remaining notes are on the crystal's structure and ground state.", "r²SCAN puts Cu's and Ag's filled d levels too high, so such a compound's gap is typically 0.6 to 1.1 eV too narrow, and can close."], "values": {"r²SCAN_gap_without_the_coupling_eV": 1.4, "r²SCAN_gap_with_the_coupling_eV": 1.38, "valence_top_at": "Γ", "conduction_bottom_at": "Γ", "valence_spin_splitting_meV": 0, "valence_spin_splitting_coefficient_α_eV_Å": 0.1, "conduction_spin_splitting_meV": 0, "conduction_spin_splitting_coefficient_α_eV_Å": "under 0.05"}, "measured": ["Measured on Cu2CdSiS4 (wurtz-stannite, Pmn21): band gap 2.45 eV (300 K, indirect).", "Measured on Cu2CdSiS4 (Pmn21): band gap 2.52 eV (powder, UV/Vis/NIR diffuse reflectance).", "Measured on Cu2CdSiS4 (Pmn21): optical gap 2.52 eV (at an unstated temperature, by diffuse reflectance spectroscopy)."], "structure": {"cell": {"a": 5.457, "c": 10.252}, "sites": [["Cu", "4d", 0, 0.5, 0.25], ["Cd", "2a", 0, 0, 0], ["Si", "2b", 0, 0, 0.5], ["S", "8i", 0.2186, 0.2186, 0.3705]], "relaxed_in": "r²SCAN", "starting_structure": "a calculated one from the Alexandria database"}, "ground_state": {"method": "r²SCAN", "program": "dft", "energy_above_hull_meV_per_atom": 0, "magnetic_order": "none"}, "notes_on_the_results": {"notes": ["Without the coupling, the valence edge at Γ has three levels within 132 meV. With it, the second pair of levels there lies 45 meV lower than the first, and the third 160 meV lower. The closest fit to one threefold level has a split-off energy of 60 meV, with the reverse of the coupling's sign in p orbitals. That doesn't count as a value, since unrelated levels can fit an energy so far under their spread by chance.", "Without the coupling, the conduction edge isn't a threefold level that lies clear of the other bands, so it gets no split-off energy.", "Spins at the valence edge: the band's two branches lie within 1 meV of each other. Near Γ they part by 2αk, with a linear coefficient α of 0.10 eV Å across [0 0 1] and next to nothing along it. The two branches carry next to no spin. What they have is about 2% of a full spin, and its share on one axis, 50%, doesn't count.", "Spins at the conduction edge: the band's two branches lie within 1 meV of each other. Near Γ they have no splitting that is linear in k, or one with a coefficient under 0.05 eV Å."]}, "run_times": {"this_property": ["r²SCAN+SOC single point with band energies (8 atoms, 75 k-points, with a search for the band edges over many further k-points): 18 s on 16 vCPUs (AMD EPYC)."]}}